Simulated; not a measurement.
{"formula": "Li2Mg6Au", "space_group": "P-3m1", "property": "electric field gradients and quadrupole couplings", "method": {"name": "r²SCAN", "program": "dft", "known_error": "These runs use's own PAW data, which differ from the ground state's."}, "notes": ["The gradients are for atoms at rest. Vzz is the tensor's principal value of largest size. A coupling is the size of eQVzz/h, for the isotope's tabulated quadrupole moment Q (Stone, IAEA, INDC(NDS)-0833, 2021). A site's number counts its element's sites in the structure's order.", "Spin–orbit coupling is left out, which can move the gradients at and beside Au. In our tests it moved some heavy elements' by next to nothing, and Bi's in Bi₂Se₃ by over half."], "caution": "Some of these results are doubtful; see the notes after them.", "values": {"sites": {"Li": {"Vzz_1e21_V_per_m2": 0.0}, "Mg1": {"Vzz_1e21_V_per_m2": -0.6, "asymmetry": 0.0, "isotope": "25Mg", "quadrupole_coupling_size_MHz": 2.9, "highest_NQR_line_MHz": 0.869}, "Mg2": {"Vzz_1e21_V_per_m2": 0.0}, "Mg3": {"Vzz_1e21_V_per_m2": 0.74, "asymmetry": 0.0, "isotope": "25Mg", "quadrupole_coupling_size_MHz": 3.58, "highest_NQR_line_MHz": 1.07}, "Au": {"Vzz_1e21_V_per_m2": 2.91, "asymmetry": 0.0, "Vzz_axis": "along c (towards a neighbouring Mg)", "isotope": "197Au", "quadrupole_coupling_size_MHz": 38.5, "highest_NQR_line_MHz": 19.2}}}, "structure": {"cell": {"a": 4.796, "c": 8.835}, "sites": [["Li", "2d", "1/3", "2/3", 0.2188], ["Mg", "2c", 0, 0, 0.3128], ["Mg", "2d", "1/3", "2/3", 0.5501], ["Mg", "2d", "1/3", "2/3", 0.9031], ["Au", "1a", 0, 0, 0]], "relaxed_in": "r²SCAN", "starting_structure": "a calculated one from the Alexandria database"}, "ground_state": {"method": "r²SCAN", "program": "dft", "energy_above_hull_meV_per_atom": 20, "magnetic_order": "none"}, "notes_on_the_results": {"notes": ["At Au, a coarser mesh of k-points changes the gradient by 7%.", "By Löwdin's projections in the DFT code, Au's d orbitals hold 9.82 electrons, and dxy + dx²−y² − (dxz + dyz)/2 − dz² is 0.00, with z along the axis of Vzz. These counts move charge from anions to cations, so they compare only between sites with like neighbours, and to about 0.03 electron. A positive imbalance makes Vzz more positive, but uneven p orbitals, which aren't counted, often outweigh it.", "At Li and Mg2, Vzz is under 0.005 in size, and is counted as zero.", "The gradient at Au is less sure than the known error says. Those of linear gold(I) were 11 to 38% too small, and those of square-planar gold(III) up to 1.9 mm/s off, most of all where the measured one is near zero.", "At Mg1 and Mg3, a coarser mesh of k-points may change the gradient by up to a quarter, or by 0.04 × 10²¹ V/m² where it is small."]}, "run_times": {"this_property": ["r²SCAN single point with electric field gradients (9 atoms, 2,890 k-points): 2.4 min on 4 vCPUs (Intel Xeon).", "r²SCAN single point with electric field gradients on a coarser k-mesh as a check (9 atoms, 1,352 k-points): 70 s on 4 vCPUs (Intel Xeon).", "r²SCAN single point (9 atoms, 576 k-points): 21 s on 4 vCPUs (Intel Xeon).", "Together these used 16 vCPU-minutes."]}}